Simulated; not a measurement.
{"material": "amorphous Ge₄₆Te₅₄", "family": "selector and phase-change alloys", "design": {"base": "Ge", "second": "Te", "second_percent": 54, "third": null, "third_percent": 0, "fourth": null, "fourth_percent": 0}, "nominal_atomic_percent": {"Ge": 46.0, "Te": 54.0}, "method": "One cell of this glass, which learned potentials quenched from the melt and DFT then relaxed. One cell's values scatter about the glass's. The melts were cooled under a load, which was chosen to bring six trial glasses near their measured densities. So fast a quench leaves more disorder than a real glass has, and the composition may really crystallise or unmix. VASP then calculated the cells in r²SCAN+rVV10 at one k-point, without spin. A cell counts as relaxed if no force is over 0.15 eV/Å. A learned potential proposes how the ions follow a strain or a field, and directions in which it slides are pinned. That can leave one cell's modulus a fifth too high. The moduli are Voigt's averages, an upper bound. Neighbours are counted within 0.4 Å of the sum of their covalent radii but not across four-membered rings, and their means are over the atoms. The mean bond length averages each kind of bond's median. The formation energy is from the elements' crystals and molecules, whose runs had their own cutoff and k-meshes, with no correction. The electrons' responses are plain r²SCAN's. The spectrum is of independent electrons on a finer mesh, with the empty bands raised by HSE06's shift. Tauc's line is fitted where α is 100,000 to 400,000 per cm. The index is at 1550 nm, from that spectrum alone. The index leaves out the defects' absorption, below the Tauc gap or under 0.25 eV in r²SCAN. A nearly gapless cell's index can be a fifth from the others'.", "check_against_measurements": {"summary": "Against measurements on chalcogenide films and glasses, this method's mean error, and its root-mean-square error in a change, were: density 3% low and 4% (32 cases, and 1 with no value); Young's modulus 14% low and 20% (32 cases); index 7% high and 11% (18 cases); dielectric constant κ 4% high and 24% (8 cases, and 2 with no value); Tauc gap 22% low and 29% (27 cases). Over amorphous materials of all sorts, they were 1% high and 2% for 50 bond lengths, and 1% high and 13% for 53 coordination numbers. Between like materials the Tauc gap did no better than predicting no change. There were too few cases to judge dielectric constant κ. No formation energy or thermal conductivity was compared.", "properties": {"density": {"bar": "met", "least_change_taken_as_resolved": "10%"}, "Young's modulus": {"bar": "missed, with an error in a change of 20%, against a bar of 13% and 44% for predicting no change", "least_change_taken_as_resolved": "22%"}, "refractive index": {"bar": "missed, with an error in a change of 11%, against a bar of 3.5% and 22% for predicting no change", "least_change_taken_as_resolved": "13%"}, "mean bond length": {"bar": "missed, with an error in a change of 2.7% among films, against a bar of 2% and 22% for predicting no change", "least_change_taken_as_resolved": "4%"}, "mean coordination number": {"bar": "missed, with an error in a change of 13% (15% among films), against a bar of 10% and 69% for predicting no change", "least_change_taken_as_resolved": "17%"}}, "failed": {"Tauc gap, between like materials": "an error in a change of 29%, against a bar of 9% and 24% for predicting no change"}}, "atoms_in_the_cell": {"Ge": 46, "Te": 54}, "density_g_per_cm3": 5.605, "youngs_modulus_gpa": 29.792, "mean_coordination": 3.02, "mean_bond_length_angstrom": 2.741, "formation_energy_ev_per_atom": 0.066, "refractive_index": 4.777, "bulk_modulus_gpa": 24.142, "shear_modulus_gpa": 11.508, "hse06_gap_between_levels_at_gamma_ev": 0.302, "failures": ["It gave no response to a field. Its gap in r²SCAN is under 0.25 eV, which is too narrow for a finite field."], "structure_from_the_learned_potential": {"cubic_cell_side_angstrom": 14.399, "positions_angstrom": {"Ge": [[1.053, 1.01, 5.597], [6.458, 11.472, 3.857], [0.794, 12.451, 2.296], [5.24, 6.497, 13.561], [9.376, 3.182, 14.241], [8.922, 4.439, 3.802], [13.734, 1.698, 9.074], [7.09, 4.731, 8.189], [1.576, 9.846, 13.174], [8.73, 8.515, 9.951], [5.801, 5.938, 3.257], [12.055, 11.037, 11.679], [12.933, 5.235, 0.835], [8.466, 10.14, 4.327], [4.798, 3.809, 2.215], [14.033, 7.164, 4.803], [9.106, 3.049, 7.87], [3.036, 13.052, 13.935], [8.386, 14.183, 11.123], [12.346, 10.698, 4.736], [3.492, 0.412, 9.691], [2.302, 6.352, 1.996], [3.017, 2.049, 11.519], [9.826, 6.907, 14.087], [4.866, 14.137, 2.455], [12.779, 8.84, 1.307], [1.289, 4.278, 3.138], [5.089, 9.99, 7.064], [2.66, 8.447, 9.827], [5.152, 1.811, 13.294], [8.232, 0.826, 4.634], [7.284, 13.85, 8.771], [12.275, 3.053, 4.218], [8.016, 7.939, 1.432], [9.777, 13.244, 2.49], [1.396, 10.802, 5.888], [7.026, 11.482, 7.796], [4.954, 5.546, 7.003], [13.307, 7.078, 11.635], [3.469, 4.066, 10.168], [14.146, 14.342, 12.806], [4.19, 12.498, 10.42], [10.637, 0.773, 10.929], [13.047, 8.796, 8.106], [10.636, 13.18, 0.079], [0.341, 5.404, 8.509]], "Te": [[5.393, 13.575, 12.956], [10.601, 4.328, 6.039], [11.46, 4.769, 13.138], [11.698, 8.13, 5.767], [5.105, 7.717, 8.591], [10.785, 10.062, 9.452], [12.217, 6.347, 9.284], [13.538, 11.54, 7.1], [7.57, 5.229, 0.694], [14.335, 9.459, 10.719], [3.292, 4.609, 0.105], [7.401, 2.142, 11.849], [3.096, 2.502, 3.735], [0.366, 2.418, 11.505], [13.934, 2.963, 1.598], [9.113, 12.079, 12.605], [6.684, 12.281, 1.442], [4.478, 9.908, 4.497], [5.841, 5.053, 10.661], [6.382, 1.818, 1.49], [5.22, 7.96, 1.49], [11.584, 6.538, 2.579], [10.746, 3.218, 10.01], [5.487, 1.323, 8.265], [1.77, 12.313, 11.733], [6.915, 10.416, 10.18], [0.197, 9.88, 3.397], [12.659, 0.624, 5.491], [3.746, 6.44, 4.872], [13.016, 12.006, 0.105], [9.265, 0.423, 7.265], [11.56, 8.745, 13.1], [8.654, 6.908, 7.862], [8.105, 7.144, 12.06], [10.114, 10.504, 2.35], [10.127, 2.418, 2.39], [6.864, 3.156, 5.051], [1.324, 0.035, 8.183], [2.994, 11.041, 1.128], [8.109, 7.547, 4.142], [14.385, 4.409, 5.425], [0.365, 7.083, 0.228], [3.93, 8.986, 12.245], [1.752, 5.97, 10.848], [11.451, 1.107, 13.475], [2.149, 13.143, 4.616], [12.589, 13.635, 3.034], [12.529, 13.773, 9.904], [1.109, 7.693, 7.154], [3.098, 3.816, 7.602], [3.059, 11.139, 8.223], [1.63, 0.588, 0.478], [5.942, 13.756, 5.058], [9.362, 10.933, 6.619]]}}, "structure_relaxed_by_dft": {"cubic_cell_side_angstrom": 14.473, "positions_angstrom": {"Ge": [[1.035, 0.957, 5.638], [6.618, 11.48, 3.799], [0.795, 12.444, 2.307], [5.101, 6.449, 13.642], [9.358, 3.223, 14.344], [8.836, 4.433, 3.821], [13.734, 1.782, 9.165], [7.203, 4.79, 8.255], [1.591, 9.934, 13.201], [8.814, 8.579, 10.072], [5.811, 6.056, 3.193], [11.916, 11.247, 11.723], [13.002, 5.232, 0.907], [8.613, 10.167, 4.402], [4.873, 3.76, 2.319], [14.145, 7.062, 4.812], [9.115, 3.014, 7.908], [2.986, 13.081, 14.065], [8.237, 14.284, 11.228], [12.449, 10.653, 4.845], [3.486, 0.414, 9.73], [2.269, 6.343, 2.164], [3.004, 2.129, 11.48], [10.014, 7.092, 14.246], [5.032, 14.033, 2.23], [12.899, 8.75, 1.465], [1.284, 4.223, 3.26], [5.173, 10.077, 7.009], [2.714, 8.587, 9.858], [4.888, 1.898, 13.4], [8.227, 0.807, 4.63], [7.213, 13.93, 8.797], [12.275, 3.044, 4.224], [7.98, 7.981, 1.421], [9.954, 13.264, 2.487], [1.53, 10.816, 6.005], [7.094, 11.535, 7.84], [5.059, 5.556, 6.973], [13.551, 7.11, 11.673], [3.558, 4.16, 10.19], [14.246, 0.003, 12.981], [4.205, 12.622, 10.62], [10.516, 0.828, 10.998], [13.283, 8.822, 8.164], [10.692, 13.277, 0.024], [0.516, 5.447, 8.599]], "Te": [[5.33, 13.706, 13.098], [10.524, 4.321, 6.023], [11.423, 4.843, 13.321], [11.84, 8.125, 5.861], [5.172, 7.735, 8.509], [10.908, 10.06, 9.498], [12.462, 6.341, 9.337], [13.753, 11.534, 7.281], [7.547, 5.318, 0.604], [0.025, 9.474, 10.708], [3.222, 4.602, 0.242], [6.998, 2.279, 11.698], [3.094, 2.418, 3.799], [0.397, 2.568, 11.567], [13.998, 2.95, 1.663], [9.235, 12.082, 12.586], [6.844, 12.159, 1.328], [4.559, 9.992, 4.416], [5.952, 5.12, 10.731], [6.492, 1.782, 1.411], [5.128, 8.022, 1.407], [11.744, 6.503, 2.791], [10.632, 3.281, 10.103], [5.365, 1.247, 8.086], [1.687, 12.409, 11.818], [6.948, 10.424, 10.215], [0.178, 9.885, 3.373], [12.725, 0.566, 5.416], [3.761, 6.448, 4.871], [13.12, 12.197, 14.469], [9.231, 0.371, 7.276], [11.799, 8.822, 13.152], [8.793, 6.997, 7.967], [8.217, 7.316, 12.27], [10.365, 10.528, 2.446], [10.039, 2.389, 2.38], [6.833, 3.084, 5.091], [1.239, 0.053, 8.27], [2.945, 10.995, 1.116], [8.087, 7.566, 4.204], [14.355, 4.375, 5.53], [0.396, 7.063, 0.273], [3.989, 9.065, 12.343], [1.923, 6.112, 10.916], [11.439, 1.185, 13.507], [2.145, 13.156, 4.64], [12.678, 13.896, 2.773], [12.472, 13.946, 9.95], [1.178, 7.72, 7.207], [3.148, 3.85, 7.629], [3.187, 11.331, 8.165], [1.658, 0.609, 0.529], [5.935, 13.741, 4.925], [9.454, 11.13, 6.681]]}}, "run_times": ["melt and quench on a learned NEP in LAMMPS, and an anneal on PET-MAD-S 1.6, 6 runs (100 atoms): 828 to 1,325 s each on 4 vCPUs (AMD EPYC).", "r²SCAN+rVV10 relaxation in VASP, 5 runs (100 atoms): 402 to 1,744 s each on 16 vCPUs (AMD EPYC).", "r²SCAN response to a field in VASP, with no result, 3 runs: 68 to 81 s each on 16 vCPUs (AMD EPYC).", "r²SCAN+rVV10 elastic constants in VASP, 4 runs (100 atoms): 720 to 1,239 s each on 16 vCPUs (AMD EPYC).", "HSE06 levels in VASP, 4 runs (100 atoms): 169 to 443 s each on 16 vCPUs (AMD EPYC, Intel Xeon).", "r²SCAN optical spectrum in VASP, 4 runs (100 atoms): 321 to 734 s each on 16 vCPUs (AMD EPYC, Intel Xeon).", "r²SCAN response to a field in VASP (100 atoms): 4,900 s on 16 vCPUs (AMD EPYC).", "r²SCAN+rVV10 force constants in VASP (100 atoms): 668 s on 16 vCPUs (AMD EPYC).", "r²SCAN+rVV10 elastic constants in VASP, with no result: 388 s on 16 vCPUs (AMD EPYC)."]}